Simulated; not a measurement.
{"formula": "Al2O3", "space_group": "C2/m", "property": "point defect", "of": {"defect": "Al vacancy", "site": ["Al", "4i", 0.0904, 0, 0.2957]}, "method": {"name": "HSE06 supercell at one k-point, with the atoms relaxed from where r²SCAN left them after a search in PBEsol, and corrected for its size, with r²SCAN's changes of energy in a larger supercell of 190 atoms", "program": "VASP 6.6.1, with our DFT code for the band gap and the permittivities, and pydefect 0.10.1 for the correction", "known_error": "This sort of defect wasn't checked systematically, but donors' levels deeper than 0.1 eV were 0.3 eV from measured ones on average, and anion vacancies' 0.5 eV; it binds localised holes less deeply than our study in r²SCAN, by up to 2 eV in the widest gaps; those tests had no larger supercell and no relaxation in the hybrid."}, "notes": ["At a charge of −1 or above, the vacancy's holes can bond the anions around it in many ways. So further starting structures brought those anions together, or moved one towards the empty site. The most promising new structures, if any, were also relaxed in r²SCAN, and count where it finds them clearly lower. A still lower one isn't ruled out.", "Only the nearest neighbours are listed, so longer bonds may be left out. An element's sites are numbered in the order in which the structure lists them.", "The remaining notes are on the crystal's structure and ground state.", "A real form can lie above another if it is made at high pressure or temperature. DFT can also misrank two forms, as r²SCAN puts rutile above anatase, and hcp Co above bcc.", "The gap in r²SCAN is typically 20 to 30% too narrow, by our tests."], "caution": "Some of these results are doubtful; see the notes after them.", "values": {"host_band_gap_eV": 6.58, "stable_charges": null, "transition_levels": [{"charges": "+3/+1", "above_valence_band_eV": null, "below_conduction_band_eV": null}, {"charges": "+1/0", "above_valence_band_eV": null, "below_conduction_band_eV": null}, {"charges": "0/-2", "above_valence_band_eV": null, "below_conduction_band_eV": null}, {"charges": "-2/-3", "above_valence_band_eV": 1.97, "below_conduction_band_eV": 4.61}], "capture_of_a_carrier": {"charge_before": -2, "captures": "electron", "zero_phonon_line_eV": 4.61, "relaxation_energy_eV": 1.44, "mean_phonon_energy_meV": 77, "huang_rhys_factor": 18.6, "classical_barrier_to_nonradiative_capture_eV": 1.74, "emission_peak_if_radiative_eV": 3.17, "emission_width_at_300_K_eV": 0.83}}, "structure": {"cell": {"a": 11.809, "b": 2.91, "c": 5.62, "beta": 104.05}, "sites": [["Al", "4i", 0.0904, 0, 0.2957], ["Al", "4i", 0.342, 0, 0.1828], ["O", "4i", 0.1606, 0, 0.6089], ["O", "4i", 0.1735, 0, 0.067], ["O", "4i", 0.4952, 0, 0.7573]], "relaxed_in": "r²SCAN", "starting_structure": "a measured one from the Crystallography Open Database"}, "ground_state": {"method": "r²SCAN", "program": "our DFT code", "energy_above_hull_meV_per_atom": 21, "magnetic_order": "none"}, "notes_on_the_results": {"notes": ["Charges from +3 to −3 were calculated, in a supercell of 100 atoms whose images lie 10.2 Å apart. There, at one mean-value k-point, away from Γ, VASP relaxed 98 defect structures with PBEsol, and then, with r²SCAN, the best at each charge that the defect held. A relaxation stops, often at its first step in the second functional, once it is predicted to gain under 4 meV more in the first or 8 meV in the second, and that gain is counted. One that runs out of steps may have up to 50 meV left. The size correction (after Kumagai and Oba) uses a static permittivity of 8.0 to 8.5 by axis. Each of two sites of Al had its own search through the charges. The numbers here are for the site Al1, on which the defect costs least in r²SCAN, to within 0.1 eV, in mid-gap.", "VASP then relaxed the perfect cell and eight of the defect's structures in HSE06, on the same lattice. The perfect cell's atoms hardly moved. The valence-band top is the perfect cell's highest level, moved by r²SCAN's step from its k-point to the true top. The gap of 6.58 eV is HSE06's by our DFT code on r²SCAN's structure, plus the 0.02 eV by which relaxing widened it at the cell's k-point.", "With r²SCAN, VASP also relaxed the states that are stable or nearly so in a larger supercell, of 190 atoms whose images lie 12.9 Å apart, and corrected them likewise. That changed their energies by −0.07 eV at +3, +0.02 eV at +1, +0.02 eV at 0, +0.23 eV at −2 and +0.20 eV at −3. HSE06 wasn't run in that cell, and its energies at those charges are given the same changes.", "As the Fermi level rises through the gap, the defect's charge seems to go from +3 to +1, then 0, then −2, then −3. (+3/+1) isn't settled: at a charge of +2, no state was found that holds its electron, but with a calculated band mass of 0.39 free-electron masses that would be bound too tightly for a hydrogen-like model. Whatever that state's energy, the charges +3 and +1 cross 0.76 eV above the valence-band top and 5.82 eV below the conduction-band bottom. The charge of +1 may not be stable at all, since the state at a charge of +2 may lie lower. (+1/0) isn't settled, and came out 0.98 eV above the valence-band top and 5.60 eV below the conduction-band bottom. (0/−2) isn't settled: at a charge of −1, a further hole may well be held like the one before it, but this method can't show by how much. Whatever that state's energy, the charges 0 and −2 cross 1.56 eV above the valence-band top and 5.02 eV below the conduction-band bottom. The charge of 0 may not be stable at all, since the state at a charge of −1 may lie lower. (−2/−3) lies 1.97 eV above the valence-band top and 4.61 eV below the conduction-band bottom.", "Counting from the valence-band top, the study from r²SCAN's energies, in HSE06's gap of 6.56 eV on r²SCAN's structure, has (+3/+1) unsettled at 0.58 eV; (+1/0) at 0.81 eV; (0/−2) unsettled at 1.34 eV; (−2/−3) at 2.81 eV. That study's energy at a charge of −2 isn't plain r²SCAN's, whose self-interaction tends to spread a carrier. The trapped hole's energy is taken from its orbital, as calculated in the same structure without that carrier. Not all of that study's levels are settled.", "At a charge of −3, one Al atom nearby moves 1.7 Å, to lie between two empty sites, and then has 6 O at 1.86 to 1.93 Å. At a charge of −2, with one unpaired electron and 90% of the atoms' spin on two O, one Al atom nearby moves 1.8 Å, to lie between two empty sites, and then has 6 O at 1.84 to 1.97 Å. At a charge of 0, with one unpaired electron and 84% of the atoms' spin on three O, its 4 nearest O (at first 1.75 to 1.80 Å away) move about 0.1 Å outwards. At a charge of +1, one O atom nearby moves 2.3 Å, into the empty site, and then has 2 O at 1.48 Å. At a charge of +3, one O atom nearby moves 1.7 Å, into the empty site, and then has 2 O at 1.32 to 1.44 Å, while one other O atom moves 1.5 Å towards the site, and 4 atoms have between them formed 3 O–O bonds of 1.32 to 1.44 Å.", "At a charge of −1 the run of a structure that isn't among the stable ones in r²SCAN didn't finish soundly, and is left out.", "The defect's own relaxation in HSE06 gained 0.11 eV at +3, 0.35 eV at +1, 0.05 eV at 0, 0.29 eV at −2 and 0.01 eV at −3. With self-interaction taken out, the study in r²SCAN traps a hole 2.81 eV from the valence-band top, at a charge of −2. Methods can differ by half an eV or more on such a carrier, even on one structure.", "At a charge of −2 the defect can capture an electron from the conduction-band bottom, which frees 4.61 eV. The atoms then move, by 1.6 amu^½ Å in mass-weighted distance, and give 1.44 eV to phonons, so the emission peaks at 3.17 eV. Of that relaxation, 0.40 eV is the correction for the cell's size, mostly for the ions' polarisation beyond it. The motion and its forces are only those within the cell. By the forces that set off that motion, the phonons' mean energy is 77 meV, and so the Huang–Rhys factor is 19. That makes the band 0.79 eV wide at half its height in the cold, and 0.83 eV at 300 K. The two states' parabolas cross 1.7 eV up, which is the classical barrier to capture without light. Any error in HSE06's gap passes into these energies. Stiff modes rule the phonons' mean energy, so the Huang–Rhys factor is a lower bound. In our one test, HSE06 put the emission of C in GaN 0.6 eV too low.", "The levels on the other site are only for information, and are from r²SCAN's energies in the first supercell, counted from HSE06's valence-band top. On Al2 it costs 1.47 eV more in mid-gap, and has (+2/+1) at 0.80 eV; (+1/−2) unsettled at 1.23 eV; (−2/−3) at 3.19 eV. So a lower state on another site may have been missed.", "These further numbers aren't settled. A state at a charge of +2 isn't counted, since a carrier is held only weakly or loosely, and a distortion that wasn't calculated might trap it. If it is counted, then by HSE06's own states, at +3, +2, +1, 0, −2 and −3, (+3/+2) lies 0.11 eV above the valence-band top, and (+2/0) lies 1.20 eV above the valence-band top.", "HSE06 often makes so wide a gap too narrow, by a few tenths of an eV or, in the widest, by over 2 eV, so levels may lie further from one edge or both than is given, and one just inside the true gap may be missed.", "The remaining notes are on the crystal's structure and ground state.", "The crystal lies 21 meV per atom above another structure of this formula, a measured one (COD 2300448) in space group R-3c."]}, "run_times": {"this_property": ["Our DFT code, r²SCAN single point (10 atoms, 96 k-points): 4 s on 4 vCPUs (AMD EPYC 9R45).", "Our DFT code, HSE06 single point with band energies (10 atoms, 80 k-points, bands at 3 k-points): 26 s on 16 vCPUs (AMD EPYC).", "Our DFT code, r²SCAN single point with band energies (10 atoms, 200 k-points, bands at 4 k-points): 7 s on 4 vCPUs (AMD EPYC).", "Our DFT code, r²SCAN DFPT Γ-point phonons, permittivity and Born charges with their ground state (10 atoms, 96 k-points, further k-points of its own for the field's response): 26 s on 4 vCPUs (Intel Xeon 6975P-C).", "pydefect, finite-size charge corrections, 134 runs: 2 to 5 s each on 4 vCPUs, summing to 5.3 min.", "Its runs, timed or not, include those on the perfect crystal, and the semilocal search for the defect's structures."]}}